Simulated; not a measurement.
{"formula": "Tl3BiSb2Te6", "space_group": "C2/m", "property": "relaxed structure and formation energy", "method": {"name": "r²SCAN+rVV10", "program": "dft"}, "notes": ["A learned potential took the relaxation's first steps, and DFT finished it. No distortion of lower symmetry was looked for, except any that an order of spins or orbitals brings, so the crystal may be unstable against one.", "The values with spin–orbit coupling rest on a further run, with no atom moved. All the others leave it out. In our tests on four compounds of Pb, formation energies lay 0.12 eV per atom below measured enthalpies on average without the coupling, and 0.03 below with it.", "The hull is built from a list of measured and predicted phases of these elements, in the same method. Most of those were relaxed by a learned potential and then loosely by DFT, which in a few left the potential's cell as it was.", "Without spin–orbit coupling, which lowers free atoms of Tl, Pb, Bi and Po, the cohesive energy is too high.", "A label such as Tl1 counts that element's sites, in the structure's order.", "Our list of phases has no other structure of this formula, so none was compared.", "Its two gaps alone don't show whether spin–orbit coupling has inverted the bands.", "Without spin–orbit coupling, the gap in r²SCAN+rVV10 of a compound of Pb, Bi or Po can be far wider than the real one, as it is in PbTe and Bi₂Te₃.", "With spin–orbit coupling a gap in r²SCAN+rVV10 is usually too narrow, unless the bands are inverted, so it needn't be nearer the real one than the gap without."], "caution": "Some of these results are doubtful; see the notes after them.", "values": {"formation_energy_eV_per_atom": -0.277, "energy_above_hull_meV_per_atom": 1, "cohesive_energy_eV_per_atom": 2.8, "band_gap_eV": 0.29, "gap_is_direct": true, "least_direct_gap_eV": 0.29, "density_g_per_cm3": 7.51, "volume_Å3_per_atom": 33.75, "magnetic_order": "none", "formation_energy_with_spin_orbit_eV_per_atom": -0.229, "band_gap_with_spin_orbit_eV": 0.16, "least_direct_gap_with_spin_orbit_eV": 0.18, "dimensions_of_bonding": 3, "is_polar": false, "nearest_neighbours_Å": {"Sb–Te": 3.09, "Bi–Te": 3.14, "Tl–Te": 3.34}, "neighbours": {"Tl1": "6 Te (2 at 3.34 and 4 at 3.38 Å) [TlTe₆ octahedron, angles 82 to 98°]", "Tl2": "6 Te (2 at 3.36, 2 at 3.37 and 2 at 3.38 Å) [TlTe₆ octahedron, angles 82 to 99°]", "Bi": "6 Te (2 at 3.14 and 4 at 3.15 Å) [BiTe₆ octahedron]", "Sb": "6 Te at 3.09 Å [SbTe₆ octahedron]", "Te1": "2 Sb at 3.09 Å, 1 Bi at 3.14 Å and 3 Tl (1 at 3.34 and 2 at 3.37 Å)", "Te2": "2 Sb at 3.09 Å, 1 Bi at 3.15 Å and 3 Tl (1 at 3.36 and 2 at 3.38 Å)"}, "lowest_mixture_of_other_formulas": [{"formula": "TlSbTe2", "space_group": "R-3m", "share_of_atoms": 0.667, "formation_energy_eV_per_atom": -0.243, "structure_is_from": "the Materials Project"}, {"formula": "TlBiTe2", "space_group": "R-3m", "share_of_atoms": 0.333, "formation_energy_eV_per_atom": -0.345, "structure_is_from": "the Materials Project"}], "energy_above_that_mixture_meV_per_atom": 1}, "structure": {"cell": {"a": 7.736, "b": 13.395, "c": 8.231, "beta": 108.23}, "sites": [["Tl", "2a", 0, 0, 0], ["Tl", "4g", 0, 0.3366, 0], ["Bi", "2d", 0, 0.5, 0.5], ["Sb", "4h", 0, 0.1671, 0.5], ["Te", "4i", 0.2342, 0, 0.7206], ["Te", "8j", 0.244, 0.3305, 0.7233]], "relaxed_in": "r²SCAN+rVV10", "before_relaxation": {"source": "a calculated one from the Alexandria database", "space_group": "C2/m", "cell": {"a": 7.838, "b": 13.562, "c": 8.359, "beta": 108.2}, "sites": [["Tl", "2a", 0, 0, 0], ["Tl", "4g", 0, 0.336, 0], ["Bi", "2d", 0, 0.5, 0.5], ["Sb", "4h", 0, 0.167, 0.5], ["Te", "4i", 0.2333, 0, 0.7175], ["Te", "8j", 0.2428, 0.3305, 0.7194]]}}, "notes_on_the_results": {"notes": ["With a gap as narrow as this crystal's, r²SCAN+rVV10 can put the wrong valley lowest, as it does in Ge.", "Through its 6 Te, each Tl shares edges with 6 Tl, 2 Bi and 4 Sb, and corners with 2 Bi and 4 Sb. Through its 6 Te, Bi shares edges with 6 Tl and 6 Sb, and corners with 6 Tl. Through its 6 Te, Sb shares edges with 6 Tl, 3 Bi and 3 Sb, and corners with 6 Tl.", "The formation energy is relative to hcp Tl, rhombohedral Bi, rhombohedral Sb and trigonal Te.", "The relaxed crystal is itself among the listed phases, one from Alexandria.", "No moments survive from a start with parallel spins.", "The band gap is direct, at Γ."], "on_the_method": {"known_error": "On compounds with a large volume per atom in our tests, it missed measured formation enthalpies by 0.06 eV per atom and volumes by 1.7% on average. Its competing phases and elements may have used any of our builds. Put on one zero, their energies agreed within 0.13 meV per atom in nine of ten, but about one magnetic run in fifty ended in another state."}}, "run_times": {"relaxation_and_ground_state": ["The learned potential PET-MAD, first guess at the structure, which DFT may not use (12 atoms): 12 s on 4 vCPUs (AMD EPYC).", "r²SCAN+rVV10 single point, 4 runs (12 atoms): from 7 s (32 k-points) to 32 s (3×3×3 k-mesh, spin-polarised) on 4 vCPUs, summing to 75 s.", "r²SCAN+rVV10 relaxation, 2 runs (12 atoms): 13 s (100 k-points, 5 steps) and 15 s (48 k-points, 7 steps) on 16 vCPUs.", "r²SCAN+rVV10 single point with band energies, 2 runs (12 atoms, 63 k-points): 9 s (bands at 30 k-points) and 41 s (bands at 118 k-points) on 16 vCPUs.", "r²SCAN+rVV10 single point with band energies (12 atoms, 63 k-points, bands at 5 k-points): 25 s on 4 vCPUs (Intel Xeon).", "r²SCAN+rVV10+SOC single point with band energies, 2 runs (12 atoms, 32 k-points): 16 s (with a search for the band edges over many further k-points) and 19 s (bands at 8 k-points) on 16 vCPUs.", "Together these used 38 vCPU-minutes."]}}